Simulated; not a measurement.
{"formula": "Hf3InC2", "space_group": "P6_3/mmc", "property": "plasma frequency and Fermi velocity", "method": {"name": "r²SCAN", "program": "The DFT code and BoltzTraP2 26.3.1", "known_error": "In our tests on 28 metals, its plasma frequencies missed the measured ones by 13% in the median and were mostly too high, most of all in the magnets Fe and FeSn, at 1.7 and 2.6 times the measured."}, "notes": ["BoltzTraP2 interpolated the bands from 588 irreducible k-points. The sums over the Fermi surface are at 300 K, without spin–orbit coupling. The plasma frequency is Drude's, unscreened. All electrons are taken to have one mean free path λ, which isn't calculated. Correlations that make electrons heavier are left out."], "values": {"plasma_frequency_eV": 3.62, "rms_fermi_velocity_1e5_m_per_s": 5.89, "resistivity_times_mean_free_path_1e-16_ohm_m2": 23.4, "lowest_plasma_frequency_eV": 1.48, "highest_plasma_frequency_eV": 4.31, "resistivity_times_mean_free_path_along_best_axis_1e-16_ohm_m2": 16.8, "resistivity_times_mean_free_path_along_worst_axis_1e-16_ohm_m2": 112}, "structure": {"cell": {"a": 3.313, "c": 20.076}, "sites": [["Hf", "2a", 0, 0, 0], ["Hf", "4f", "1/3", "2/3", 0.1261], ["In", "2b", 0, 0, 0.25], ["C", "4f", "1/3", "2/3", 0.5691]], "relaxed_in": "r²SCAN", "starting_structure": "a calculated one from the Alexandria database"}, "ground_state": {"method": "r²SCAN", "program": "dft", "energy_above_hull_meV_per_atom": 0, "magnetic_order": "none"}, "notes_on_the_results": {"notes": ["The plasma frequency is 4.31 eV in the ab plane and 1.48 along c, with a root mean square of 3.62. On their own k-mesh, these sums have 0.23 states per eV and atom at the Fermi level.", "The resistivity times λ is 16.8 × 10⁻¹⁶ Ω m² in the ab plane and 112 along c, with a harmonic mean of 23.4."]}, "run_times": {"this_property": ["r²SCAN single point with band energies (12 atoms, 288 k-points, bands at 48 k-points): 23 s on 4 vCPUs (AMD EPYC).", "r²SCAN single point with band energies, 6 runs (12 atoms, 288 k-points): from 11 s (bands at 132 k-points) to 27 s (bands at 320 k-points) on 16 vCPUs (AMD EPYC), summing to 2.0 min.", "BoltzTraP2, band interpolation and Boltzmann transport, 4 runs (12 atoms): from 6 s (5 bands, 48 irreducible k-points) to 10 s (5 bands, 588 irreducible k-points) on 4 vCPUs (AMD EPYC), summing to 30 s.", "Together these used 36 vCPU-minutes."]}}